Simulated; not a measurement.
{"material": "amorphous Nb₀.₉Zr₀.₁O₂.₄₅ on GaN", "family": "amorphous insulators on GaN and silicon carbide", "design": {"channel": "GaN", "host": "Nb", "guest": "Zr", "share": 0.1, "nitrogen": 0}, "what": "one periodic stack of amorphous Nb₀.₉Zr₀.₁O₂.₄₅ and GaN(0001), with two interfaces", "formula": "Ga120Nb28Zr3H18N120O85", "method": "Quenched from the melt with the learned potential PET-MAD, and partly relaxed in r²SCAN with the channel's inner planes held. The barriers use this stack's line-up, HSE06 edges for the channel, and dielectric-dependent PBE0 edges for the vibrating glass. The channel is two mirrored halves, whose backs are capped with hydrogen and face each other across a gap.", "check_against_measurements": {"summary": "Barriers for holes were compared with 18 photoemission values from three groups, mostly of simple oxides on GaN. A change of insulator within one group's values was 0.63 eV off, against 1.03 eV for predicting no change, but among the metal oxides alone it was hardly better than predicting no change. Barriers for electrons failed the same check (1.6 eV off, no better than no change), and oxynitrides, the interface's own dipole and the other properties are unchecked.", "properties": {"barrier for holes": {"bar": "missed, with an error in a change of 0.63 eV, where 0.5 was allowed and predicting no change gives 1.03", "least_change_taken_as_resolved": "0.65 eV"}}, "failed": {"barrier for electrons": "an error in a change of 1.63 eV, against a bar of 0.50 and 1.60 for predicting no change"}}, "known_limit": "Against 12 measured cases on GaN and SiC, ten of this method's conduction edges were within about 0.8 eV, as often high as low. MgO's was about 3 eV too low, and that of an oxide of Al and Ti 1.5 eV too high. So a change in the barrier for electrons between insulators was no better than predicting none.", "caveats": ["By our own rule, a cell is partly crystallised if its cations' strongest Bragg peak is over half a perfect crystal's. Glassy ones have 0.15 to 0.4 of it, and some lie between.", "The hybrid's gaps of these glasses can miss those of real films by about 2 eV either way. Silica's is 9.9 eV against a measured 8.9 (Afanas'ev and Stesmans, 2000), and MgO's barriers on GaN are 2.3 eV for holes and 0.1 for electrons, against a measured 1.2 and 2.8 (Supardan and colleagues, 2019)."], "quench_ps": 13.8, "partly_crystallised": false, "strongest_bragg_peak_of_the_cations": 0.284, "barriers_ev": {"electrons": 0.578, "holes": 1.649}, "r2scan_gap_at_one_k_point_ev": 2.425, "largest_force_left_ev_angstrom": 0.107, "structure_from_learned_potential": {"lattice_angstrom": [[9.567, 5.524, 0.0], [-9.567, 5.524, 0.0], [0.0, 0.0, 52.41]], "sites_fractional": [["Ga", 0.995, 0.5031, 0.5345], ["Ga", 0.1682, 0.8338, 0.5348], ["Ga", 0.9979, 0.996, 0.5385], ["Ga", 0.1634, 0.34, 0.5363], ["Ga", 0.3343, 0.6687, 0.5328], ["Ga", 0.3337, 0.1664, 0.5365], ["Ga", 0.4965, 0.4958, 0.5359], ["Ga", 0.6683, 0.8356, 0.5332], ["Ga", 0.5004, 0.0019, 0.5344], ["Ga", 0.6647, 0.3333, 0.5356], ["Ga", 0.8277, 0.6638, 0.533], ["Ga", 0.8339, 0.1711, 0.5366], ["N", 0.1649, 0.6657, 0.5226], ["N", 0.3343, 0.0025, 0.5225], ["N", 0.1638, 0.1679, 0.5261], ["N", 0.3323, 0.4994, 0.5231], ["N", 0.5019, 0.8376, 0.5215], ["N", 0.4982, 0.3313, 0.5229], ["N", 0.6599, 0.6647, 0.5225], ["N", 0.8385, 0.0051, 0.5241], ["N", 0.667, 0.1678, 0.5231], ["N", 0.8287, 0.4977, 0.5218], ["N", 0.9983, 0.833, 0.5237], ["N", 0.9974, 0.3362, 0.5228], ["Ga", 0.166, 0.6664, 0.4855], ["Ga", 0.3341, 0.001, 0.4857], ["Ga", 0.1662, 0.1667, 0.4872], ["Ga", 0.3334, 0.4992, 0.4859], ["Ga", 0.5006, 0.8346, 0.485], ["Ga", 0.5, 0.3328, 0.486], ["Ga", 0.6648, 0.6657, 0.4855], ["Ga", 0.8353, 0.0018, 0.4864], ["Ga", 0.6671, 0.1671, 0.4861], ["Ga", 0.8324, 0.4988, 0.4853], ["Ga", 0.0001, 0.8341, 0.4861], ["Ga", 0.9995, 0.3335, 0.486], ["N", 0.0, 0.5, 0.4736], ["N", 0.1667, 0.8333, 0.4736], ["N", 0.0, 0.0, 0.4736], ["N", 0.1667, 0.3333, 0.4736], ["N", 0.3333, 0.6667, 0.4736], ["N", 0.3333, 0.1667, 0.4736], ["N", 0.5, 0.5, 0.4736], ["N", 0.6667, 0.8333, 0.4736], ["N", 0.5, 0.0, 0.4736], ["N", 0.6667, 0.3333, 0.4736], ["N", 0.8333, 0.6667, 0.4736], ["N", 0.8333, 0.1667, 0.4736], ["Ga", 0.0, 0.5, 0.4362], ["Ga", 0.1667, 0.8333, 0.4362], ["Ga", 0.0, 0.0, 0.4362], ["Ga", 0.1667, 0.3333, 0.4362], ["Ga", 0.3333, 0.6667, 0.4362], ["Ga", 0.3333, 0.1667, 0.4362], ["Ga", 0.5, 0.5, 0.4362], ["Ga", 0.6667, 0.8333, 0.4362], ["Ga", 0.5, 0.0, 0.4362], ["Ga", 0.6667, 0.3333, 0.4362], ["Ga", 0.8333, 0.6667, 0.4362], ["Ga", 0.8333, 0.1667, 0.4362], ["N", 0.1667, 0.6667, 0.424], ["N", 0.3333, 1.0, 0.424], ["N", 0.1667, 0.1667, 0.424], ["N", 0.3333, 0.5, 0.424], ["N", 0.5, 0.8333, 0.424], ["N", 0.5, 0.3333, 0.424], ["N", 0.6667, 0.6667, 0.424], ["N", 0.8333, 1.0, 0.424], ["N", 0.6667, 0.1667, 0.424], ["N", 0.8333, 0.5, 0.424], ["N", 0.0, 0.8333, 0.424], ["N", 1.0, 0.3333, 0.424], ["Ga", 0.1667, 0.6667, 0.3867], ["Ga", 0.3333, 1.0, 0.3867], ["Ga", 0.1667, 0.1667, 0.3867], ["Ga", 0.3333, 0.5, 0.3867], ["Ga", 0.5, 0.8333, 0.3867], ["Ga", 0.5, 0.3333, 0.3867], ["Ga", 0.6667, 0.6667, 0.3867], ["Ga", 0.8333, 1.0, 0.3867], ["Ga", 0.6667, 0.1667, 0.3867], ["Ga", 0.8333, 0.5, 0.3867], ["Ga", 0.0, 0.8333, 0.3867], ["Ga", 1.0, 0.3333, 0.3867], ["N", 0.0, 0.5, 0.3745], ["N", 0.1667, 0.8333, 0.3745], ["N", 0.0, 0.0, 0.3745], ["N", 0.1667, 0.3333, 0.3745], ["N", 0.3333, 0.6667, 0.3745], ["N", 0.3333, 0.1667, 0.3745], ["N", 0.5, 0.5, 0.3745], ["N", 0.6667, 0.8333, 0.3745], ["N", 0.5, 0.0, 0.3745], ["N", 0.6667, 0.3333, 0.3745], ["N", 0.8333, 0.6667, 0.3745], ["N", 0.8333, 0.1667, 0.3745], ["Ga", 0.0, 0.5, 0.3371], ["Ga", 0.1667, 0.8333, 0.3371], ["Ga", 0.0, 0.0, 0.3371], ["Ga", 0.1667, 0.3333, 0.3371], ["Ga", 0.3333, 0.6667, 0.3371], ["Ga", 0.3333, 0.1667, 0.3371], ["Ga", 0.5, 0.5, 0.3371], ["Ga", 0.6667, 0.8333, 0.3371], ["Ga", 0.5, 0.0, 0.3371], ["Ga", 0.6667, 0.3333, 0.3371], ["Ga", 0.8333, 0.6667, 0.3371], ["Ga", 0.8333, 0.1667, 0.3371], ["N", 0.1667, 0.6667, 0.3249], ["N", 0.3333, 1.0, 0.3249], ["N", 0.1667, 0.1667, 0.3249], ["N", 0.3333, 0.5, 0.3249], ["N", 0.5, 0.8333, 0.3249], ["N", 0.5, 0.3333, 0.3249], ["N", 0.6667, 0.6667, 0.3249], ["N", 0.8333, 1.0, 0.3249], ["N", 0.6667, 0.1667, 0.3249], ["N", 0.8333, 0.5, 0.3249], ["N", 0.0, 0.8333, 0.3249], ["N", 1.0, 0.3333, 0.3249], ["H", 0.3333, 1.0, 0.3055], ["H", 0.1667, 0.1667, 0.3055], ["H", 0.3333, 0.5, 0.3055], ["H", 0.5, 0.8333, 0.3055], ["H", 0.6667, 0.6667, 0.3055], ["H", 0.6667, 0.1667, 0.3055], ["H", 0.8333, 0.5, 0.3055], ["H", 0.0, 0.8333, 0.3055], ["H", 1.0, 0.3333, 0.3055], ["Ga", 0.0042, 0.5076, 0.0029], ["Ga", 0.169, 0.84, 0.0008], ["Ga", 0.0022, 0.0074, 0.0009], ["Ga", 0.1731, 0.3411, 0.9978], ["Ga", 0.3326, 0.671, 0.0029], ["Ga", 0.342, 0.1716, 0.999], ["Ga", 0.5002, 0.5008, 0.0021], ["Ga", 0.6619, 0.8349, 0.9988], ["Ga", 0.4987, 0.9992, 0.9995], ["Ga", 0.6696, 0.3384, 0.9987], ["Ga", 0.8404, 0.6743, 0.0], ["Ga", 0.8366, 0.1768, 0.9982], ["N", 0.1672, 0.6745, 0.0138], ["N", 0.3366, 0.0046, 0.0127], ["N", 0.1737, 0.1744, 0.0107], ["N", 0.334, 0.5033, 0.0128], ["N", 0.5014, 0.8373, 0.0136], ["N", 0.5055, 0.3354, 0.0132], ["N", 0.6695, 0.671, 0.0111], ["N", 0.8315, 0.0056, 0.0105], ["N", 0.6667, 0.1695, 0.0108], ["N", 0.8325, 0.5039, 0.0126], ["N", 0.0031, 0.8416, 0.0134], ["N", 0.0058, 0.3379, 0.0118], ["Ga", 0.1668, 0.6683, 0.0504], ["Ga", 0.3341, 0.0008, 0.0494], ["Ga", 0.1687, 0.1684, 0.0487], ["Ga", 0.3326, 0.4995, 0.0498], ["Ga", 0.5008, 0.8346, 0.05], ["Ga", 0.5009, 0.3326, 0.0497], ["Ga", 0.6675, 0.6678, 0.0491], ["Ga", 0.8325, 0.0008, 0.0487], ["Ga", 0.6664, 0.167, 0.0486], ["Ga", 0.8319, 0.5001, 0.0496], ["Ga", 0.0008, 0.8343, 0.0499], ["Ga", 0.0011, 0.3331, 0.0492], ["N", 0.0, 0.5, 0.0618], ["N", 0.1667, 0.8333, 0.0618], ["N", 0.0, 0.0, 0.0618], ["N", 0.1667, 0.3333, 0.0618], ["N", 0.3333, 0.6667, 0.0618], ["N", 0.3333, 0.1667, 0.0618], ["N", 0.5, 0.5, 0.0618], ["N", 0.6667, 0.8333, 0.0618], ["N", 0.5, 0.0, 0.0618], ["N", 0.6667, 0.3333, 0.0618], ["N", 0.8333, 0.6667, 0.0618], ["N", 0.8333, 0.1667, 0.0618], ["Ga", 0.0, 0.5, 0.0991], ["Ga", 0.1667, 0.8333, 0.0991], ["Ga", 0.0, 0.0, 0.0991], ["Ga", 0.1667, 0.3333, 0.0991], ["Ga", 0.3333, 0.6667, 0.0991], ["Ga", 0.3333, 0.1667, 0.0991], ["Ga", 0.5, 0.5, 0.0991], ["Ga", 0.6667, 0.8333, 0.0991], ["Ga", 0.5, 0.0, 0.0991], ["Ga", 0.6667, 0.3333, 0.0991], ["Ga", 0.8333, 0.6667, 0.0991], ["Ga", 0.8333, 0.1667, 0.0991], ["N", 0.1667, 0.6667, 0.1113], ["N", 0.3333, 1.0, 0.1113], ["N", 0.1667, 0.1667, 0.1113], ["N", 0.3333, 0.5, 0.1113], ["N", 0.5, 0.8333, 0.1113], ["N", 0.5, 0.3333, 0.1113], ["N", 0.6667, 0.6667, 0.1113], ["N", 0.8333, 1.0, 0.1113], ["N", 0.6667, 0.1667, 0.1113], ["N", 0.8333, 0.5, 0.1113], ["N", 0.0, 0.8333, 0.1113], ["N", 1.0, 0.3333, 0.1113], ["Ga", 0.1667, 0.6667, 0.1487], ["Ga", 0.3333, 1.0, 0.1487], ["Ga", 0.1667, 0.1667, 0.1487], ["Ga", 0.3333, 0.5, 0.1487], ["Ga", 0.5, 0.8333, 0.1487], ["Ga", 0.5, 0.3333, 0.1487], ["Ga", 0.6667, 0.6667, 0.1487], ["Ga", 0.8333, 1.0, 0.1487], ["Ga", 0.6667, 0.1667, 0.1487], ["Ga", 0.8333, 0.5, 0.1487], ["Ga", 0.0, 0.8333, 0.1487], ["Ga", 1.0, 0.3333, 0.1487], ["N", 0.0, 0.5, 0.1609], ["N", 0.1667, 0.8333, 0.1609], ["N", 0.0, 0.0, 0.1609], ["N", 0.1667, 0.3333, 0.1609], ["N", 0.3333, 0.6667, 0.1609], ["N", 0.3333, 0.1667, 0.1609], ["N", 0.5, 0.5, 0.1609], ["N", 0.6667, 0.8333, 0.1609], ["N", 0.5, 0.0, 0.1609], ["N", 0.6667, 0.3333, 0.1609], ["N", 0.8333, 0.6667, 0.1609], ["N", 0.8333, 0.1667, 0.1609], ["Ga", 0.0, 0.5, 0.1982], ["Ga", 0.1667, 0.8333, 0.1982], ["Ga", 0.0, 0.0, 0.1982], ["Ga", 0.1667, 0.3333, 0.1982], ["Ga", 0.3333, 0.6667, 0.1982], ["Ga", 0.3333, 0.1667, 0.1982], ["Ga", 0.5, 0.5, 0.1982], ["Ga", 0.6667, 0.8333, 0.1982], ["Ga", 0.5, 0.0, 0.1982], ["Ga", 0.6667, 0.3333, 0.1982], ["Ga", 0.8333, 0.6667, 0.1982], ["Ga", 0.8333, 0.1667, 0.1982], ["N", 0.1667, 0.6667, 0.2104], ["N", 0.3333, 1.0, 0.2104], ["N", 0.1667, 0.1667, 0.2104], ["N", 0.3333, 0.5, 0.2104], ["N", 0.5, 0.8333, 0.2104], ["N", 0.5, 0.3333, 0.2104], ["N", 0.6667, 0.6667, 0.2104], ["N", 0.8333, 1.0, 0.2104], ["N", 0.6667, 0.1667, 0.2104], ["N", 0.8333, 0.5, 0.2104], ["N", 0.0, 0.8333, 0.2104], ["N", 1.0, 0.3333, 0.2104], ["H", 0.3333, 1.0, 0.2299], ["H", 0.1667, 0.1667, 0.2299], ["H", 0.3333, 0.5, 0.2299], ["H", 0.5, 0.8333, 0.2299], ["H", 0.6667, 0.6667, 0.2299], ["H", 0.6667, 0.1667, 0.2299], ["H", 0.8333, 0.5, 0.2299], ["H", 0.0, 0.8333, 0.2299], ["H", 1.0, 0.3333, 0.2299], ["O", 0.1412, 0.3892, 0.5696], ["O", 0.5962, 0.0895, 0.8693], ["O", 0.7327, 0.3659, 0.862], ["O", 0.6534, 0.9972, 0.6144], ["O", 0.8922, 0.7267, 0.9666], ["O", 0.6553, 0.3265, 0.5712], ["O", 0.9957, 0.274, 0.7194], ["Nb", 0.515, 0.36, 0.9444], ["O", 0.3452, 0.1535, 0.5718], ["Nb", 0.3552, 0.6654, 0.6317], ["O", 0.9877, 0.9619, 0.5744], ["O", 0.0031, 0.0185, 0.9651], ["Nb", 0.2243, 0.4011, 0.9283], ["O", 0.6214, 0.7542, 0.7289], ["O", 0.175, 0.8816, 0.9662], ["O", 0.908, 0.244, 0.7686], ["O", 0.2866, 0.418, 0.8848], ["Nb", 0.5807, 0.2233, 0.888], ["O", 0.498, 0.1661, 0.6092], ["Nb", 0.9589, 0.3109, 0.894], ["O", 0.5196, 0.003, 0.571], ["O", 0.4958, 0.6809, 0.6108], ["O", 0.9516, 0.5932, 0.8262], ["Nb", 0.8114, 0.2411, 0.7358], ["O", 0.3894, 0.1716, 0.9644], ["Nb", 0.7579, 0.101, 0.7867], ["O", 0.3626, 0.3352, 0.9219], ["O", 0.6071, 0.814, 0.965], ["O", 0.7652, 0.6137, 0.7024], ["O", 0.8042, 0.3996, 0.7258], ["Nb", 0.8091, 0.5362, 0.5939], ["O", 0.3814, 0.7107, 0.8714], ["O", 0.4339, 0.2333, 0.8729], ["O", 0.0548, 0.0849, 0.627], ["O", 0.6095, 0.4097, 0.9036], ["O", 0.5757, 0.8517, 0.9135], ["O", 0.8433, 0.381, 0.6088], ["O", 0.3722, 0.8331, 0.6113], ["O", 0.883, 0.2025, 0.8636], ["O", 0.0921, 0.2317, 0.6719], ["Zr", 0.3205, 0.9718, 0.5949], ["Nb", 0.7924, 0.5635, 0.7367], ["O", 0.9701, 0.5216, 0.5698], ["O", 0.5885, 0.6175, 0.8886], ["O", 0.6385, 0.5676, 0.9393], ["O", 0.0621, 0.2387, 0.908], ["O", 0.7892, 0.2709, 0.9094], ["Nb", 0.7632, 0.6227, 0.9128], ["O", 0.9182, 0.9773, 0.7057], ["O", 0.6635, 0.4406, 0.8054], ["O", 0.6352, 0.4617, 0.6105], ["O", 0.647, 0.1134, 0.8146], ["O", 0.6591, 0.1342, 0.7573], ["Nb", 0.984, 0.9112, 0.6081], ["Nb", 0.5481, 0.7703, 0.8818], ["O", 0.3558, 0.5883, 0.927], ["O", 0.8087, 0.0738, 0.6614], ["Nb", 0.4942, 0.4575, 0.809], ["Nb", 0.4449, 0.4171, 0.8808], ["O", 0.4536, 0.4294, 0.9695], ["Nb", 0.1552, 0.2736, 0.6376], ["O", 0.0494, 0.4366, 0.9257], ["O", 0.9164, 0.7046, 0.6108], ["O", 0.7809, 0.6211, 0.5664], ["O", 0.279, 0.4847, 0.6454], ["O", 0.4595, 0.4372, 0.5698], ["O", 0.852, 0.7624, 0.7421], ["Nb", 0.4517, 0.7829, 0.9455], ["O", 0.1678, 0.5781, 0.6114], ["O", 0.4749, 0.4644, 0.8453], ["O", 0.6737, 0.8509, 0.5683], ["O", 0.3777, 0.7049, 0.5666], ["O", 0.8486, 0.2401, 0.9647], ["O", 0.8035, 0.864, 0.6251], ["O", 0.6827, 0.3613, 0.9618], ["O", 0.6387, 0.518, 0.7545], ["O", 0.8194, 0.7356, 0.7947], ["O", 0.7125, 0.9263, 0.7744], ["Nb", 0.7597, 0.7827, 0.7065], ["O", 0.8553, 0.6493, 0.8763], ["O", 0.3417, 0.8512, 0.9248], ["O", 0.4664, 0.9607, 0.9648], ["O", 0.8667, 0.5459, 0.9238], ["O", 0.6698, 0.8928, 0.8544], ["Nb", 0.6921, 0.9114, 0.6446], ["O", 0.2012, 0.8529, 0.5683], ["Nb", 0.0095, 0.8818, 0.9468], ["Zr", 0.6876, 0.1875, 0.5954], ["O", 0.3525, 0.3148, 0.7969], ["O", 0.491, 0.156, 0.9208], ["O", 0.0283, 0.3031, 0.6205], ["O", 0.9116, 0.5706, 0.7667], ["O", 0.4864, 0.8002, 0.6542], ["Nb", 0.4607, 0.3191, 0.5951], ["O", 0.702, 0.7984, 0.6743], ["O", 0.3134, 0.6732, 0.9687], ["O", 0.1812, 0.3526, 0.9619], ["O", 0.0243, 0.4886, 0.876], ["O", 0.5245, 0.6182, 0.7906], ["Nb", 0.8819, 0.3972, 0.9458], ["O", 0.8347, 0.2035, 0.5712], ["O", 0.9911, 0.5298, 0.9686], ["O", 0.1767, 0.9817, 0.9245], ["O", 0.7507, 0.1163, 0.7078], ["O", 0.8533, 0.0833, 0.8169], ["Nb", 0.9282, 0.1403, 0.6941], ["Nb", 0.0398, 0.4289, 0.593], ["Nb", 0.7312, 0.0742, 0.8434], ["O", 0.879, 0.8178, 0.9187], ["Nb", 0.3366, 0.9968, 0.9403], ["O", 0.3223, 0.2984, 0.6187], ["Zr", 0.679, 0.7381, 0.7663], ["Nb", 0.5216, 0.8313, 0.5862], ["O", 0.1599, 0.9367, 0.6166], ["Nb", 0.8962, 0.5293, 0.8606], ["Nb", 0.8415, 0.5859, 0.7979]]}, "structure_after_r2scan": {"lattice_angstrom": [[9.567, 5.524, 0.0], [-9.567, 5.524, 0.0], [0.0, 0.0, 52.41]], "sites_fractional": [["Ga", 0.9945, 0.5012, 0.5347], ["Ga", 0.1678, 0.8319, 0.5348], ["Ga", 0.9974, 0.9933, 0.5381], ["Ga", 0.1626, 0.3368, 0.5364], ["Ga", 0.3338, 0.6663, 0.533], ["Ga", 0.3334, 0.1641, 0.5365], ["Ga", 0.4959, 0.4931, 0.5362], ["Ga", 0.6679, 0.8335, 0.5333], ["Ga", 0.5001, 0.9995, 0.5346], ["Ga", 0.6641, 0.3312, 0.5358], ["Ga", 0.8273, 0.6617, 0.5333], ["Ga", 0.8339, 0.1692, 0.5367], ["N", 0.1647, 0.6637, 0.5228], ["N", 0.3344, 0.0005, 0.5227], ["N", 0.1636, 0.1657, 0.526], ["N", 0.3319, 0.4969, 0.5233], ["N", 0.5014, 0.8354, 0.5217], ["N", 0.4979, 0.3294, 0.523], ["N", 0.6596, 0.6625, 0.5228], ["N", 0.8379, 0.0031, 0.5241], ["N", 0.6667, 0.1659, 0.5234], ["N", 0.8284, 0.4958, 0.522], ["N", 0.9979, 0.8305, 0.5236], ["N", 0.9973, 0.3348, 0.523], ["Ga", 0.166, 0.6662, 0.4856], ["Ga", 0.3341, 0.0007, 0.4858], ["Ga", 0.1662, 0.1665, 0.4871], ["Ga", 0.3333, 0.4989, 0.486], ["Ga", 0.5004, 0.8344, 0.4851], ["Ga", 0.5, 0.3327, 0.4861], ["Ga", 0.6648, 0.6654, 0.4856], ["Ga", 0.8351, 0.0016, 0.4864], ["Ga", 0.667, 0.1669, 0.4861], ["Ga", 0.8324, 0.4986, 0.4854], ["Ga", 1.0, 0.8336, 0.4861], ["Ga", 0.9995, 0.3335, 0.486], ["N", 0.0, 0.5, 0.4736], ["N", 0.1667, 0.8333, 0.4736], ["N", 0.0, 0.0, 0.4736], ["N", 0.1667, 0.3333, 0.4736], ["N", 0.3333, 0.6667, 0.4736], ["N", 0.3333, 0.1667, 0.4736], ["N", 0.5, 0.5, 0.4736], ["N", 0.6667, 0.8333, 0.4736], ["N", 0.5, 0.0, 0.4736], ["N", 0.6667, 0.3333, 0.4736], ["N", 0.8333, 0.6667, 0.4736], ["N", 0.8333, 0.1667, 0.4736], ["Ga", 0.0, 0.5, 0.4362], ["Ga", 0.1667, 0.8333, 0.4362], ["Ga", 0.0, 0.0, 0.4362], ["Ga", 0.1667, 0.3333, 0.4362], ["Ga", 0.3333, 0.6667, 0.4362], ["Ga", 0.3333, 0.1667, 0.4362], ["Ga", 0.5, 0.5, 0.4362], ["Ga", 0.6667, 0.8333, 0.4362], ["Ga", 0.5, 0.0, 0.4362], ["Ga", 0.6667, 0.3333, 0.4362], ["Ga", 0.8333, 0.6667, 0.4362], ["Ga", 0.8333, 0.1667, 0.4362], ["N", 0.1667, 0.6667, 0.424], ["N", 0.3333, 1.0, 0.424], ["N", 0.1667, 0.1667, 0.424], ["N", 0.3333, 0.5, 0.424], ["N", 0.5, 0.8333, 0.424], ["N", 0.5, 0.3333, 0.424], ["N", 0.6667, 0.6667, 0.424], ["N", 0.8333, 1.0, 0.424], ["N", 0.6667, 0.1667, 0.424], ["N", 0.8333, 0.5, 0.424], ["N", 0.0, 0.8333, 0.424], ["N", 1.0, 0.3333, 0.424], ["Ga", 0.1667, 0.6667, 0.3867], ["Ga", 0.3333, 1.0, 0.3867], ["Ga", 0.1667, 0.1667, 0.3867], ["Ga", 0.3333, 0.5, 0.3867], ["Ga", 0.5, 0.8333, 0.3867], ["Ga", 0.5, 0.3333, 0.3867], ["Ga", 0.6667, 0.6667, 0.3867], ["Ga", 0.8333, 1.0, 0.3867], ["Ga", 0.6667, 0.1667, 0.3867], ["Ga", 0.8333, 0.5, 0.3867], ["Ga", 0.0, 0.8333, 0.3867], ["Ga", 1.0, 0.3333, 0.3867], ["N", 0.0, 0.5, 0.3745], ["N", 0.1667, 0.8333, 0.3745], ["N", 0.0, 0.0, 0.3745], ["N", 0.1667, 0.3333, 0.3745], ["N", 0.3333, 0.6667, 0.3745], ["N", 0.3333, 0.1667, 0.3745], ["N", 0.5, 0.5, 0.3745], ["N", 0.6667, 0.8333, 0.3745], ["N", 0.5, 0.0, 0.3745], ["N", 0.6667, 0.3333, 0.3745], ["N", 0.8333, 0.6667, 0.3745], ["N", 0.8333, 0.1667, 0.3745], ["Ga", 0.0, 0.5, 0.3371], ["Ga", 0.1667, 0.8333, 0.3371], ["Ga", 0.0, 0.0, 0.3371], ["Ga", 0.1667, 0.3333, 0.3371], ["Ga", 0.3333, 0.6667, 0.3371], ["Ga", 0.3333, 0.1667, 0.3371], ["Ga", 0.5, 0.5, 0.3371], ["Ga", 0.6667, 0.8333, 0.3371], ["Ga", 0.5, 0.0, 0.3371], ["Ga", 0.6667, 0.3333, 0.3371], ["Ga", 0.8333, 0.6667, 0.3371], ["Ga", 0.8333, 0.1667, 0.3371], ["N", 0.1667, 0.6667, 0.3249], ["N", 0.3333, 1.0, 0.3249], ["N", 0.1667, 0.1667, 0.3249], ["N", 0.3333, 0.5, 0.3249], ["N", 0.5, 0.8333, 0.3249], ["N", 0.5, 0.3333, 0.3249], ["N", 0.6667, 0.6667, 0.3249], ["N", 0.8333, 1.0, 0.3249], ["N", 0.6667, 0.1667, 0.3249], ["N", 0.8333, 0.5, 0.3249], ["N", 0.0, 0.8333, 0.3249], ["N", 1.0, 0.3333, 0.3249], ["H", 0.3333, 1.0, 0.3055], ["H", 0.1667, 0.1667, 0.3055], ["H", 0.3333, 0.5, 0.3055], ["H", 0.5, 0.8333, 0.3055], ["H", 0.6667, 0.6667, 0.3055], ["H", 0.6667, 0.1667, 0.3055], ["H", 0.8333, 0.5, 0.3055], ["H", 0.0, 0.8333, 0.3055], ["H", 1.0, 0.3333, 0.3055], ["Ga", 0.0031, 0.5035, 0.0023], ["Ga", 0.1675, 0.8368, 0.0012], ["Ga", 0.0009, 0.0034, 0.0005], ["Ga", 0.1723, 0.3373, 0.9976], ["Ga", 0.3323, 0.667, 0.0026], ["Ga", 0.3412, 0.1681, 0.999], ["Ga", 0.4993, 0.4961, 0.0015], ["Ga", 0.6613, 0.8315, 0.9991], ["Ga", 0.4972, 0.9951, 0.9998], ["Ga", 0.6693, 0.3347, 0.9985], ["Ga", 0.8391, 0.6704, 0.0002], ["Ga", 0.8353, 0.1719, 0.9984], ["N", 0.1665, 0.6707, 0.0134], ["N", 0.3354, 0.0013, 0.0128], ["N", 0.1724, 0.1706, 0.0106], ["N", 0.3338, 0.4991, 0.0126], ["N", 0.5001, 0.8333, 0.0136], ["N", 0.5053, 0.3317, 0.0131], ["N", 0.6681, 0.6669, 0.0111], ["N", 0.831, 0.0018, 0.0107], ["N", 0.6659, 0.166, 0.0108], ["N", 0.8325, 0.5005, 0.0124], ["N", 0.0019, 0.8385, 0.0133], ["N", 0.0052, 0.3345, 0.0117], ["Ga", 0.1666, 0.6677, 0.0502], ["Ga", 0.334, 0.0005, 0.0495], ["Ga", 0.1683, 0.1679, 0.0487], ["Ga", 0.3327, 0.499, 0.0496], ["Ga", 0.5004, 0.834, 0.05], ["Ga", 0.501, 0.3323, 0.0497], ["Ga", 0.667, 0.667, 0.049], ["Ga", 0.8325, 0.0004, 0.0488], ["Ga", 0.6662, 0.1667, 0.0487], ["Ga", 0.832, 0.4996, 0.0495], ["Ga", 0.0004, 0.8341, 0.0499], ["Ga", 0.0011, 0.3328, 0.0491], ["N", 0.0, 0.5, 0.0618], ["N", 0.1667, 0.8333, 0.0618], ["N", 0.0, 0.0, 0.0618], ["N", 0.1667, 0.3333, 0.0618], ["N", 0.3333, 0.6667, 0.0618], ["N", 0.3333, 0.1667, 0.0618], ["N", 0.5, 0.5, 0.0618], ["N", 0.6667, 0.8333, 0.0618], ["N", 0.5, 0.0, 0.0618], ["N", 0.6667, 0.3333, 0.0618], ["N", 0.8333, 0.6667, 0.0618], ["N", 0.8333, 0.1667, 0.0618], ["Ga", 0.0, 0.5, 0.0991], ["Ga", 0.1667, 0.8333, 0.0991], ["Ga", 0.0, 0.0, 0.0991], ["Ga", 0.1667, 0.3333, 0.0991], ["Ga", 0.3333, 0.6667, 0.0991], ["Ga", 0.3333, 0.1667, 0.0991], ["Ga", 0.5, 0.5, 0.0991], ["Ga", 0.6667, 0.8333, 0.0991], ["Ga", 0.5, 0.0, 0.0991], ["Ga", 0.6667, 0.3333, 0.0991], ["Ga", 0.8333, 0.6667, 0.0991], ["Ga", 0.8333, 0.1667, 0.0991], ["N", 0.1667, 0.6667, 0.1113], ["N", 0.3333, 1.0, 0.1113], ["N", 0.1667, 0.1667, 0.1113], ["N", 0.3333, 0.5, 0.1113], ["N", 0.5, 0.8333, 0.1113], ["N", 0.5, 0.3333, 0.1113], ["N", 0.6667, 0.6667, 0.1113], ["N", 0.8333, 1.0, 0.1113], ["N", 0.6667, 0.1667, 0.1113], ["N", 0.8333, 0.5, 0.1113], ["N", 0.0, 0.8333, 0.1113], ["N", 1.0, 0.3333, 0.1113], ["Ga", 0.1667, 0.6667, 0.1487], ["Ga", 0.3333, 1.0, 0.1487], ["Ga", 0.1667, 0.1667, 0.1487], ["Ga", 0.3333, 0.5, 0.1487], ["Ga", 0.5, 0.8333, 0.1487], ["Ga", 0.5, 0.3333, 0.1487], ["Ga", 0.6667, 0.6667, 0.1487], ["Ga", 0.8333, 1.0, 0.1487], ["Ga", 0.6667, 0.1667, 0.1487], ["Ga", 0.8333, 0.5, 0.1487], ["Ga", 0.0, 0.8333, 0.1487], ["Ga", 1.0, 0.3333, 0.1487], ["N", 0.0, 0.5, 0.1609], ["N", 0.1667, 0.8333, 0.1609], ["N", 0.0, 0.0, 0.1609], ["N", 0.1667, 0.3333, 0.1609], ["N", 0.3333, 0.6667, 0.1609], ["N", 0.3333, 0.1667, 0.1609], ["N", 0.5, 0.5, 0.1609], ["N", 0.6667, 0.8333, 0.1609], ["N", 0.5, 0.0, 0.1609], ["N", 0.6667, 0.3333, 0.1609], ["N", 0.8333, 0.6667, 0.1609], ["N", 0.8333, 0.1667, 0.1609], ["Ga", 0.0, 0.5, 0.1982], ["Ga", 0.1667, 0.8333, 0.1982], ["Ga", 0.0, 0.0, 0.1982], ["Ga", 0.1667, 0.3333, 0.1982], ["Ga", 0.3333, 0.6667, 0.1982], ["Ga", 0.3333, 0.1667, 0.1982], ["Ga", 0.5, 0.5, 0.1982], ["Ga", 0.6667, 0.8333, 0.1982], ["Ga", 0.5, 0.0, 0.1982], ["Ga", 0.6667, 0.3333, 0.1982], ["Ga", 0.8333, 0.6667, 0.1982], ["Ga", 0.8333, 0.1667, 0.1982], ["N", 0.1667, 0.6667, 0.2104], ["N", 0.3333, 1.0, 0.2104], ["N", 0.1667, 0.1667, 0.2104], ["N", 0.3333, 0.5, 0.2104], ["N", 0.5, 0.8333, 0.2104], ["N", 0.5, 0.3333, 0.2104], ["N", 0.6667, 0.6667, 0.2104], ["N", 0.8333, 1.0, 0.2104], ["N", 0.6667, 0.1667, 0.2104], ["N", 0.8333, 0.5, 0.2104], ["N", 0.0, 0.8333, 0.2104], ["N", 1.0, 0.3333, 0.2104], ["H", 0.3333, 1.0, 0.2299], ["H", 0.1667, 0.1667, 0.2299], ["H", 0.3333, 0.5, 0.2299], ["H", 0.5, 0.8333, 0.2299], ["H", 0.6667, 0.6667, 0.2299], ["H", 0.6667, 0.1667, 0.2299], ["H", 0.8333, 0.5, 0.2299], ["H", 0.0, 0.8333, 0.2299], ["H", 1.0, 0.3333, 0.2299], ["O", 0.1384, 0.377, 0.5702], ["O", 0.5899, 0.0633, 0.8698], ["O", 0.7216, 0.3353, 0.861], ["O", 0.6505, 0.9888, 0.6148], ["O", 0.8862, 0.712, 0.9664], ["O", 0.6538, 0.3209, 0.5714], ["O", 0.9758, 0.2388, 0.7182], ["Nb", 0.5128, 0.3462, 0.9437], ["O", 0.3457, 0.1488, 0.5717], ["Nb", 0.3501, 0.6562, 0.632], ["O", 0.9859, 0.9534, 0.5738], ["O", 0.996, 0.0033, 0.9648], ["Nb", 0.221, 0.3882, 0.9278], ["O", 0.6031, 0.7124, 0.726], ["O", 0.1689, 0.8687, 0.9663], ["O", 0.8799, 0.1709, 0.7665], ["O", 0.2835, 0.3983, 0.8836], ["Nb", 0.5734, 0.1974, 0.8884], ["O", 0.4968, 0.1595, 0.6092], ["Nb", 0.9498, 0.2801, 0.893], ["O", 0.5171, 0.9963, 0.5712], ["O", 0.4989, 0.6802, 0.612], ["O", 0.9319, 0.551, 0.824], ["Nb", 0.7843, 0.1854, 0.7357], ["O", 0.3843, 0.16, 0.9646], ["Nb", 0.7247, 0.0388, 0.7862], ["O", 0.3602, 0.3195, 0.9214], ["O", 0.6076, 0.8097, 0.9653], ["O", 0.7579, 0.5822, 0.6994], ["O", 0.7766, 0.3454, 0.7248], ["Nb", 0.8078, 0.5282, 0.594], ["O", 0.3691, 0.6899, 0.8726], ["O", 0.4228, 0.2001, 0.8738], ["O", 0.0508, 0.0772, 0.6253], ["O", 0.6066, 0.3865, 0.9021], ["O", 0.5697, 0.8302, 0.914], ["O", 0.8403, 0.3719, 0.6091], ["O", 0.3686, 0.8252, 0.6115], ["O", 0.8706, 0.168, 0.8633], ["O", 0.0875, 0.2057, 0.6718], ["Zr", 0.3186, 0.9651, 0.595], ["Nb", 0.7709, 0.5147, 0.733], ["O", 0.9676, 0.5122, 0.5701], ["O", 0.5777, 0.5892, 0.8876], ["O", 0.6348, 0.5495, 0.9372], ["O", 0.0593, 0.2175, 0.9072], ["O", 0.7833, 0.2465, 0.9096], ["Nb", 0.7619, 0.6029, 0.9108], ["O", 0.9132, 0.9436, 0.7057], ["O", 0.6449, 0.3848, 0.802], ["O", 0.6344, 0.4542, 0.6109], ["O", 0.6191, 0.0587, 0.8145], ["O", 0.6328, 0.0895, 0.7583], ["Nb", 0.981, 0.901, 0.6073], ["Nb", 0.5339, 0.7407, 0.8828], ["O", 0.3508, 0.5736, 0.9263], ["O", 0.801, 0.0536, 0.6617], ["Nb", 0.4732, 0.3959, 0.8078], ["Nb", 0.4368, 0.3882, 0.8799], ["O", 0.4574, 0.4204, 0.9692], ["Nb", 0.152, 0.261, 0.6376], ["O", 0.0436, 0.4136, 0.9246], ["O", 0.9163, 0.6945, 0.6112], ["O", 0.7825, 0.6167, 0.5667], ["O", 0.2751, 0.4755, 0.6451], ["O", 0.461, 0.4344, 0.5701], ["O", 0.8244, 0.7134, 0.7413], ["Nb", 0.4516, 0.7761, 0.9459], ["O", 0.1656, 0.5681, 0.6113], ["O", 0.4672, 0.4231, 0.8439], ["O", 0.6705, 0.8455, 0.5684], ["O", 0.3751, 0.6965, 0.567], ["O", 0.844, 0.2219, 0.9643], ["O", 0.8008, 0.853, 0.6244], ["O", 0.6809, 0.3484, 0.9616], ["O", 0.6105, 0.464, 0.7486], ["O", 0.7834, 0.6779, 0.7928], ["O", 0.6662, 0.8587, 0.7756], ["Nb", 0.7504, 0.75, 0.705], ["O", 0.8452, 0.619, 0.8746], ["O", 0.3403, 0.8412, 0.9252], ["O", 0.461, 0.9488, 0.9653], ["O", 0.8614, 0.5247, 0.9229], ["O", 0.656, 0.8586, 0.8552], ["Nb", 0.6839, 0.8932, 0.6441], ["O", 0.1993, 0.8463, 0.5684], ["Nb", 0.0039, 0.867, 0.9467], ["Zr", 0.6854, 0.1794, 0.5957], ["O", 0.3287, 0.2443, 0.7991], ["O", 0.4886, 0.1418, 0.9221], ["O", 0.0251, 0.2958, 0.6216], ["O", 0.8881, 0.5265, 0.7638], ["O", 0.4809, 0.7903, 0.6549], ["Nb", 0.4606, 0.3141, 0.5951], ["O", 0.6973, 0.7768, 0.6731], ["O", 0.313, 0.6569, 0.9682], ["O", 0.1818, 0.3423, 0.9616], ["O", 0.0127, 0.4563, 0.8747], ["O", 0.4911, 0.5427, 0.7866], ["Nb", 0.8778, 0.3773, 0.945], ["O", 0.834, 0.1974, 0.5715], ["O", 0.988, 0.51, 0.9676], ["O", 0.1719, 0.9679, 0.9245], ["O", 0.7325, 0.0573, 0.7094], ["O", 0.8338, 0.0445, 0.816], ["Nb", 0.922, 0.1063, 0.6933], ["Nb", 0.0365, 0.4173, 0.5932], ["Nb", 0.7155, 0.0373, 0.8435], ["O", 0.8777, 0.7966, 0.9178], ["Nb", 0.3306, 0.9847, 0.9409], ["O", 0.3208, 0.2902, 0.6187], ["Zr", 0.646, 0.6774, 0.7634], ["Nb", 0.5188, 0.8239, 0.5865], ["O", 0.157, 0.9294, 0.6166], ["Nb", 0.8855, 0.4972, 0.8589], ["Nb", 0.8204, 0.5376, 0.7954]]}, "definitions": "The barrier for holes is the channel's valence edge less the insulator's, and that for electrons is the insulator's conduction edge less the channel's. By our own rule, the glass's valence edge passes over one filled level for every 20 anions, which in oxides usually puts it 0.2 to 0.7 eV under the highest, and with nitrogen can put it further. Its conduction edge passes over up to as many empty levels that are spread over fewer than ten atoms.", "run_times": ["r²SCAN and HSE06 on the channel's crystal (4 atoms): 11 s on 16 vCPUs (Intel Xeon).", "melt, quench and vibrations of the glass with PET-MAD, 6 runs (100 atoms): 1,898 to 2,114 s each on 4 vCPUs (AMD EPYC).", "r²SCAN relaxation of the glass in the DFT code, 6 runs (100 atoms): 199 to 458 s each on 16 vCPUs (AMD EPYC).", "levels of the glass in the DFT code, once with HSE06 and twice with dielectric-dependent PBE0, 6 runs (100 atoms): 321 to 491 s each on 16 vCPUs (AMD EPYC, Intel Xeon).", "melt and quench of the insulator on the channel with PET-MAD, 10 runs (284 atoms): 733 to 1,708 s each on 16 vCPUs (AMD EPYC, Intel Xeon).", "r²SCAN relaxation of the stack in the DFT code, 10 runs (374 atoms): 460 to 1,990 s each on 16 vCPUs (Intel Xeon)."]}